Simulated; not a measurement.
{"material": "amorphous SiO₂/largely crystalline HfO₂ with an oxide layer of 75% Li and 25% Mo", "family": "dipole layers between amorphous silica and largely crystalline hafnia", "design": {"dopant": "Mo", "codopant": "Li", "share": 75}, "added_cations_1e14_per_cm2": {"Li": 5.44, "Mo": 1.81}, "method": "Learned potentials made this structure. NEP89 quenched the two films, and PET-MAD relaxed them, and then, with every mass set to 25 u, melted the middle of the stack at 5000 K, held it at 3200 K for 4.5 ps, cooled it to 1400 K in 9 ps and then to 100 K, and relaxed it. r²SCAN at 500 eV (PAW, Γ point, dipole correction) then relaxed it for up to 12 steps, towards 0.12 eV/Å. Atoms tagged 0 stayed where the potentials put them, and those tagged 2 moved as one body. The undoped stacks' and crystalline oxides' values were calculated beforehand in the DFT code, with the same PAW files. A threshold shift is the vacuum step of a blank, which is the same stack with a layer of HfO₂, less this stack's.", "check_against_measurements": "This method missed its check: for six elements, differences between mean shifts were 0.32 V off, where 0.25 was allowed and predicting no change gives 0.44. That supports a large change's direction, and not its size. The other quantities are unchecked. No measured shift was compared for Li. No measured shift was compared for Mo.", "limits": "There is no silicon channel, gate metal or fixed charge, and the layer was put at the interface by hand. The potentials have no explicit long-range electrostatics. PET-MAD's energies favour large dipoles more than r²SCAN's do, so it probably exaggerates differences between layers. The slab's free faces can set its gap. The melt's height is fixed by an assumed volume for each oxide, which the added thickness mostly repeats.", "note": "This is one small glass. Its step scatters from glass to glass by 0.6 to 1.2 V, depending on the layer, so only the mean of many is a prediction. A state's shares are as the DFT code divides it among the atoms, and another division would give other shares.", "zero_of_the_shifts": "The blank only adds HfO₂ to HfO₂, which should shift nothing, yet its vacuum step lies 0.26 ± 0.05 V from that of the stack with no layer, for an unknown cause. So the zero of these shifts is unsure by about that much, and those from the blank were mostly more negative than the measured ones.", "threshold_shift_of_all_cells_V": {"mean": -0.818, "standard_error": 0.082, "cells": 128, "mean_from_the_stack_with_no_layer": -0.553}, "r2SCAN": {"vacuum_step_hafnia_less_silica_eV": -2.171, "slab_gap_eV": 2.277, "highest_filled_state_shares": {"Si": 0.06, "O": 0.92, "Hf": 0.0, "Li": 0.02, "Mo": 0.0}, "lowest_empty_state_shares": {"Si": 0.01, "O": 0.37, "Hf": 0.03, "Li": 0.02, "Mo": 0.57}, "threshold_shift_V": 0.393, "largest_force_left_eV_per_angstrom": 0.106, "dopants": {"Li": {"effective_coordination_number": 3.27, "oxygen_bond_angstrom": 1.983, "share_of_its_oxygens_on_Si": 0.69, "share_of_its_oxygens_on_Hf": 0.19}, "Mo": {"effective_coordination_number": 4.09, "oxygen_bond_angstrom": 1.792, "share_of_its_oxygens_on_Si": 0.22, "share_of_its_oxygens_on_Hf": 0.33}}, "Si_O_Si_bridges": 43, "oxygens_on_one_Si": 10, "O_O_bonds": 0}, "structure_from_the_learned_potentials": {"cell_angstrom": [10.5, 10.5, 28.0], "elements": "Si O O Si O O O O O O O O O O Si O O O O Si O Si O Si O O O Si O O Si O Si Si O O O O O Si O O Si Si Si Si Si O O O O O O Si Si O O O Si Si Si Si O O O O O O Si Si O O O O O Hf O O Hf Hf O O O Hf Hf O Hf O Hf O O Hf O O O O O O O O O O Hf Hf O Hf O Hf Hf Hf O O Hf O O O O O O O O Hf O O O O O O Hf O O Hf O Hf Hf O Hf O Hf Hf Hf O O O Li O Li Li O O O O O O Li Li O Mo Li Mo O", "tags": "01100000110010110111111101010010011001101110101111100110110000110000011012222112121222122211122222122121112111112111221112112121122211112221212211111111111111111", "positions_angstrom": [[5.218, 5.362, 7.904], [1.908, 5.656, 11.259], [8.171, 3.851, 9.155], [4.324, 3.213, 6.015], [1.137, 1.319, 5.83], [6.629, 0.207, 6.033], [0.399, 10.289, 7.985], [4.559, 6.758, 7.345], [5.476, 5.727, 9.481], [1.619, 3.679, 12.932], [2.836, 3.386, 5.373], [2.194, 7.564, 6.56], [0.094, 2.194, 9.472], [7.838, 1.337, 8.15], [1.282, 3.287, 9.154], [9.73, 5.629, 10.271], [4.456, 1.588, 6.143], [9.561, 9.824, 9.892], [7.785, 6.64, 9.057], [7.832, 2.84, 13.73], [6.867, 3.602, 12.586], [4.614, 9.603, 9.355], [4.025, 10.226, 10.652], [6.045, 0.528, 13.194], [0.028, 6.51, 5.412], [9.461, 2.853, 13.295], [10.154, 7.907, 7.566], [0.809, 6.092, 10.088], [5.563, 3.87, 5.139], [4.366, 4.037, 7.437], [0.146, 3.978, 13.738], [4.326, 9.26, 6.192], [7.028, 4.199, 5.84], [8.756, 5.345, 8.913], [1.598, 0.625, 14.372], [3.38, 8.829, 8.557], [7.637, 2.713, 6.049], [5.802, 8.436, 9.53], [6.276, 9.525, 12.677], [1.472, 2.885, 6.109], [4.196, 3.968, 11.863], [0.695, 7.755, 9.816], [6.455, 7.025, 9.983], [0.607, 7.782, 6.242], [2.559, 4.157, 11.636], [0.201, 0.11, 6.363], [9.939, 0.955, 10.375], [5.122, 0.446, 14.521], [7.634, 3.432, 15.218], [0.381, 0.572, 11.598], [5.225, 1.586, 12.287], [1.792, 2.91, 7.701], [9.182, 0.542, 6.052], [5.583, 3.034, 11.67], [7.594, 2.36, 9.465], [9.522, 5.233, 7.462], [6.131, 2.726, 10.143], [2.293, 3.129, 10.408], [10.381, 8.952, 8.798], [7.81, 1.194, 6.548], [5.103, 0.162, 6.585], [3.623, 8.076, 7.131], [1.175, 4.938, 8.97], [8.442, 1.573, 10.622], [5.194, 0.178, 8.192], [0.514, 9.245, 5.528], [6.644, 5.122, 7.136], [0.252, 3.848, 5.636], [9.777, 5.136, 5.874], [4.89, 1.098, 15.934], [0.586, 3.459, 15.233], [8.309, 4.967, 5.153], [0.151, 7.286, 19.007], [5.46, 8.513, 21.037], [5.461, 5.794, 20.852], [1.963, 7.048, 22.434], [1.962, 5.795, 20.852], [3.702, 2.202, 15.924], [8.968, 6.055, 18.712], [5.458, 1.793, 22.426], [5.461, 7.604, 17.146], [3.708, 0.5, 22.79], [3.746, 9.84, 19.187], [7.209, 9.631, 21.323], [0.21, 4.386, 21.34], [1.957, 3.268, 21.044], [3.627, 8.565, 17.368], [7.207, 2.94, 22.86], [8.957, 1.793, 22.428], [8.96, 3.271, 21.047], [9.249, 2.277, 17.577], [3.56, 3.499, 17.567], [7.096, 9.856, 18.976], [7.209, 8.195, 22.856], [1.953, 0.545, 20.839], [8.964, 5.799, 20.858], [8.957, 0.546, 20.839], [1.962, 8.515, 21.036], [9.025, 7.376, 17.024], [0.208, 2.94, 22.861], [5.458, 0.542, 20.838], [7.161, 1.968, 18.97], [3.71, 4.383, 21.332], [2.128, 0.669, 18.763], [0.199, 4.677, 19.108], [5.493, 6.057, 18.678], [3.711, 8.197, 22.855], [1.935, 6.111, 18.754], [7.348, 3.403, 17.329], [0.224, 3.66, 17.201], [7.246, 7.164, 18.826], [3.66, 4.664, 19.244], [5.461, 7.047, 22.435], [5.419, 4.469, 17.31], [3.731, 7.135, 18.904], [3.889, 1.927, 18.815], [7.207, 0.498, 22.795], [3.713, 5.752, 22.807], [4.785, 10.327, 16.987], [8.943, 9.91, 17.221], [2.052, 4.789, 17.176], [3.711, 9.631, 21.319], [7.292, 4.651, 19.112], [1.889, 7.465, 17.229], [7.211, 5.752, 22.813], [1.921, 9.968, 17.226], [8.961, 8.518, 21.045], [0.201, 10.196, 19.134], [8.801, 0.699, 18.724], [5.46, 3.267, 21.041], [0.218, 5.752, 22.816], [1.957, 1.793, 22.427], [0.345, 8.728, 15.345], [5.537, 0.767, 18.744], [7.369, 8.496, 17.174], [1.694, 8.866, 12.828], [0.212, 9.633, 21.321], [0.205, 0.498, 22.796], [8.963, 7.05, 22.441], [0.197, 8.681, 17.449], [7.21, 4.385, 21.338], [1.582, 2.348, 17.886], [3.708, 2.941, 22.856], [0.215, 8.196, 22.854], [2.225, 2.362, 14.709], [3.279, 8.739, 15.247], [8.468, 5.737, 12.287], [8.789, 5.719, 15.132], [6.908, 7.039, 11.536], [9.958, 5.38, 13.621], [8.993, 8.459, 12.883], [6.085, 1.793, 16.8], [7.249, 8.762, 15.116], [8.959, 4.8, 17.07], [10.493, 9.062, 11.76], [10.494, 1.17, 13.271], [7.458, 1.248, 13.622], [1.777, 9.361, 14.491], [2.452, 10.42, 11.458], [7.39, 8.096, 13.392], [7.4, 6.438, 13.959]]}, "structure_after_r2SCAN": {"cell_angstrom": [10.5, 10.5, 28.0], "elements": "Si O O Si O O O O O O O O O O Si O O O O Si O Si O Si O O O Si O O Si O Si Si O O O O O Si O O Si Si Si Si Si O O O O O O Si Si O O O Si Si Si Si O O O O O O Si Si O O O O O Hf O O Hf Hf O O O Hf Hf O Hf O Hf O O Hf O O O O O O O O O O Hf Hf O Hf O Hf Hf Hf O O Hf O O O O O O O O Hf O O O O O O Hf O O Hf O Hf Hf O Hf O Hf Hf Hf O O O Li O Li Li O O O O O O Li Li O Mo Li Mo O", "tags": "01100000110010110111111101010010011001101110101111100110110000110000011012222112121222122211122222122121112111112111221112112121122211112221212211111111111111111", "positions_angstrom": [[5.218, 5.362, 7.904], [1.962, 5.716, 11.167], [8.211, 3.878, 9.167], [4.324, 3.213, 6.015], [1.137, 1.319, 5.83], [6.629, 0.207, 6.033], [0.399, 10.289, 7.985], [4.559, 6.758, 7.345], [5.485, 5.732, 9.476], [1.684, 3.719, 12.784], [2.836, 3.386, 5.373], [2.194, 7.564, 6.56], [0.06, 2.229, 9.452], [7.838, 1.337, 8.15], [1.25, 3.311, 9.124], [9.726, 5.694, 10.258], [4.456, 1.588, 6.143], [9.509, 9.824, 9.85], [7.787, 6.667, 9.004], [7.881, 2.891, 13.47], [6.924, 3.683, 12.356], [4.606, 9.619, 9.345], [4.032, 10.266, 10.635], [6.108, 0.567, 12.93], [0.028, 6.51, 5.412], [9.501, 2.896, 13.032], [10.154, 7.907, 7.566], [0.81, 6.128, 10.05], [5.563, 3.87, 5.139], [4.366, 4.037, 7.437], [0.186, 3.994, 13.519], [4.326, 9.26, 6.192], [7.028, 4.199, 5.84], [8.762, 5.371, 8.895], [1.727, 0.622, 14.041], [3.38, 8.829, 8.557], [7.637, 2.713, 6.049], [5.795, 8.452, 9.492], [6.411, 9.595, 12.381], [1.472, 2.885, 6.109], [4.246, 4.062, 11.724], [0.699, 7.792, 9.8], [6.452, 7.047, 9.905], [0.607, 7.782, 6.242], [2.616, 4.221, 11.509], [0.201, 0.11, 6.363], [9.899, 0.963, 10.317], [5.147, 0.421, 14.224], [7.697, 3.502, 14.946], [0.373, 0.571, 11.51], [5.276, 1.674, 12.098], [1.792, 2.91, 7.701], [9.182, 0.542, 6.052], [5.608, 3.124, 11.491], [7.605, 2.39, 9.414], [9.522, 5.233, 7.462], [6.108, 2.792, 9.963], [2.324, 3.162, 10.322], [10.381, 8.952, 8.798], [7.81, 1.194, 6.548], [5.103, 0.162, 6.585], [3.623, 8.076, 7.131], [1.134, 4.96, 8.937], [8.408, 1.588, 10.592], [5.194, 0.178, 8.192], [0.514, 9.245, 5.528], [6.644, 5.122, 7.136], [0.252, 3.848, 5.636], [9.777, 5.136, 5.874], [4.935, 1.132, 15.61], [0.598, 3.398, 14.985], [8.309, 4.967, 5.153], [0.18, 7.349, 18.673], [5.491, 8.585, 20.693], [5.493, 5.866, 20.509], [1.995, 7.121, 22.09], [1.994, 5.867, 20.509], [3.761, 2.253, 15.599], [8.995, 6.128, 18.378], [5.489, 1.865, 22.082], [5.494, 7.628, 16.818], [3.74, 0.572, 22.447], [3.777, 9.893, 18.856], [7.24, 9.703, 20.979], [0.242, 4.458, 20.996], [1.989, 3.34, 20.7], [3.673, 8.601, 17.034], [7.238, 3.013, 22.516], [8.988, 1.865, 22.085], [8.991, 3.344, 20.704], [9.284, 2.332, 17.281], [3.583, 3.551, 17.229], [7.129, 9.92, 18.653], [7.24, 8.267, 22.513], [1.985, 0.617, 20.496], [8.995, 5.872, 20.515], [8.988, 0.618, 20.496], [1.993, 8.587, 20.692], [9.054, 7.438, 16.689], [0.239, 3.012, 22.518], [5.49, 0.614, 20.495], [7.189, 2.03, 18.647], [3.741, 4.455, 20.989], [2.17, 0.713, 18.416], [0.238, 4.74, 18.797], [5.529, 6.112, 18.332], [3.743, 8.269, 22.511], [1.967, 6.164, 18.412], [7.379, 3.451, 17.016], [0.251, 3.701, 16.916], [7.276, 7.224, 18.501], [3.687, 4.719, 18.903], [5.492, 7.119, 22.092], [5.452, 4.509, 16.987], [3.766, 7.184, 18.578], [3.931, 1.981, 18.47], [7.238, 0.571, 22.452], [3.745, 5.824, 22.464], [4.806, 10.379, 16.676], [8.975, 9.972, 16.886], [2.078, 4.846, 16.837], [3.742, 9.704, 20.975], [7.324, 4.716, 18.787], [1.924, 7.523, 16.911], [7.242, 5.824, 22.469], [1.964, 10.024, 16.874], [8.992, 8.59, 20.701], [0.237, 10.254, 18.793], [8.83, 0.748, 18.386], [5.492, 3.34, 20.697], [0.249, 5.825, 22.472], [1.988, 1.865, 22.083], [0.386, 8.773, 15.029], [5.573, 0.828, 18.409], [7.403, 8.562, 16.833], [1.75, 8.814, 12.553], [0.243, 9.706, 20.977], [0.237, 0.571, 22.452], [8.994, 7.122, 22.097], [0.23, 8.737, 17.11], [7.241, 4.458, 20.994], [1.627, 2.409, 17.589], [3.739, 3.013, 22.513], [0.246, 8.268, 22.511], [2.279, 2.386, 14.383], [3.357, 8.72, 14.938], [8.568, 5.765, 12.131], [8.878, 5.784, 14.92], [6.922, 7.053, 11.451], [10.033, 5.414, 13.432], [9.054, 8.453, 12.708], [6.151, 1.818, 16.46], [7.224, 8.887, 14.849], [9.004, 4.858, 16.762], [10.519, 9.067, 11.609], [10.455, 1.148, 13.176], [7.496, 1.306, 13.413], [1.856, 9.356, 14.191], [2.41, 10.535, 11.311], [7.432, 8.115, 13.152], [7.467, 6.506, 13.847]]}, "run_times": ["melt and quench of 2 cells with the learned potential PET-MAD, 64 runs (161 atoms): 2,026 to 5,312 s each on 4 vCPUs (AMD EPYC, Intel Xeon).", "r²SCAN relaxation, 128 runs (161 atoms): 101 to 1,311 s each on 16 vCPUs (AMD EPYC, Intel Xeon).", "HSE06 single point, 4 runs (161 atoms): 416 to 1,036 s each on 16 vCPUs (AMD EPYC, Intel Xeon)."]}